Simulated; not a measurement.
{"formula": "SrLaMnSbO6", "space_group": "Pc", "property": "magnetic ground state among collinear orders", "method": {"name": "r²SCAN+U (U = 1.7 eV on Mn)", "program": "dft", "known_error": "On oxides and halides with a U in our tests, it told rightly whether a magnet has a net moment or is an antiferromagnet in 158 of 184, missed measured ordered moments by 0.3 μB on average, and gave an order to 10 of 11 that really have none. Its competing phases and elements may have used one too. Put on one zero, their energies agreed within 0.13 meV per atom in nine of ten, but about one magnetic run in fifty ended in another state."}, "notes": ["The moments are spins alone, and a site's is that within a sphere whose radius is about 0.4 of its atom's shortest bond.", "The values with spin–orbit coupling rest on a further run, with no atom moved and the spins started along c. All the others leave it out.", "In our tests on oxides of divalent Mn or Ni, the gap in r²SCAN with a U was mostly too narrow, by up to 1.8 eV."], "caution": "Some of these results are doubtful; see the notes after them.", "values": {"magnetic_order": "antiferromagnetic", "kind_of_order_is_decided_in_this_method": true, "net_moment_μB_per_formula_unit": 0.0, "site_moments_μB": {"Mn": [4.21, -4.21]}, "with_spin_orbit": {"sizes_of_spin_moments_μB": {"Mn": 4.21}}, "without_it_on_the_same_k_points": {"sizes_of_spin_moments_μB": {"Mn": 4.21}}, "list_of_orders": [{"order": "the ground state's order (spins opposed in 2/3 of the Mn–Mn pairs at 5.69 Å, half at 5.75 Å and all at 5.78 Å)", "energy_meV_per_magnetic_atom": -13.9}, {"order": "spins opposed in 2/3 of the Mn–Mn pairs at 5.69 Å, all at 5.75 Å and none at 5.78 Å", "energy_meV_per_magnetic_atom": -13.6}, {"order": "spins opposed in none of the Mn–Mn pairs at 5.69 Å, all at 5.75 Å and all at 5.78 Å", "energy_meV_per_magnetic_atom": -11.4}, {"order": "spins opposed in 1/3 of the Mn–Mn pairs at 5.69 Å, half at 5.75 Å and all at 5.78 Å", "energy_meV_per_magnetic_atom": -10.3}, {"order": "parallel spins", "energy_meV_per_magnetic_atom": 0}]}, "structure": {"cell": {"a": 5.692, "b": 5.775, "c": 9.881, "beta": 125.2}, "sites": [["Sr", "2a", 0, 0.2154, 0], ["La", "2a", 0.4805, 0.295, 0.4988], ["Mn", "2a", 0.2421, 0.2454, 0.7503], ["Sb", "2a", 0.743, 0.2477, 0.2506], ["O", "2a", 0.0711, 0.054, 0.296], ["O", "2a", 0.4305, 0.4549, 0.212], ["O", "2a", 0.5061, 0.035, 0.7034], ["O", "2a", 0.5781, 0.2781, 0.0113], ["O", "2a", 0.8904, 0.2282, 0.4892], ["O", "2a", 0.9936, 0.4789, 0.7959]], "relaxed_in": "r²SCAN+U (U = 1.7 eV on Mn)", "starting_structure": "a calculated one from the Materials Project"}, "ground_state": {"method": "r²SCAN+U", "program": "dft", "energy_above_hull_meV_per_atom": 0}, "notes_on_the_results": {"notes": ["By their coarse meshes of k-points, the list's energies can be several meV off.", "Spins are opposed in 2/3 of the Mn–Mn pairs at 5.69 Å and in half at 5.75 Å. The spins form (110) layers 1.8 Å apart, two up and two down.", "This is the lowest state found from 12 collinear starts. The list's distances and energies, per Mn, are from rougher runs with fewer k-points, on the structure relaxed from parallel spins. With the full k-points, and relaxed only where that promised a gain, this state lies 13.8 meV per Mn below parallel spins. Relaxing this order promised next to no gain, so its structure is the one to which the parallel start relaxed. The list leaves out further states, from −9.5 up."]}}